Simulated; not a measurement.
{"formula": "Cs2AgBiCl6", "space_group": "Fm-3m", "property": "the elastic constants, and the bulk, shear and Young's moduli, in a hybrid", "method": {"name": "small strains in a hybrid, starting from the crystal as relaxed in PBE0", "program": "dft", "run_in": "PBE0", "as_run": ["The DFT code strained the relaxed crystal in PBE0. Its stresses are corrected for a coarse k-mesh by runs of r²SCAN."], "in_general": "The crystal is strained slightly along each independent direction, in the hybrid that relaxed it and its own magnetic order. Each cell's atoms are relaxed on a coarse k-mesh, and r²SCAN's change of stress on a fine one corrects for that, except in a magnetic or correlated insulator, or where a strain nearly closes r²SCAN's gap. The moduli are Hill's means at 0 K. The DFT code relaxes the crystal and each strained cell's atoms, and gives the stresses. Our own scripts combine them and fit the constants."}, "notes": ["The DFT code strained the relaxed crystal in PBE0. Its stresses are corrected for a coarse k-mesh by runs of r²SCAN."], "values": {"bulk_modulus_in_GPa": 24, "shear_modulus_in_GPa": 8, "Young's_modulus_in_GPa": 23}, "structure": {"cell": {"a": 10.886}, "sites": [["Cs", "8c", 0.25, 0.25, 0.25], ["Ag", "4a", 0, 0, 0], ["Bi", "4b", 0.5, 0.5, 0.5], ["Cl", "24e", 0.2519, 0, 0]], "relaxed_in": "PBE0", "starting_structure": "a measured one from the Crystallography Open Database"}, "notes_on_the_results": {"notes": ["Elastic constants in GPa (atoms relaxed under strains of about 1%): C₁₁ = 37.1, C₁₂ = 17.9, C₄₄ = 7.8.", "A polycrystal, by Hill's mean: bulk modulus 24.3 GPa, shear modulus 8.5 GPa, Young's modulus 22.8 GPa, Poisson's ratio 0.34.", "Held at the hybrid's lattice and not its own, and with its atoms relaxed, r²SCAN gives a bulk modulus of 25.1 GPa and a shear modulus of 9.4 GPa."]}, "run_times": {"this_calculation": ["r²SCAN relaxation in a fixed cell for the elastic constants, 3 runs (10 atoms, 4×4×4 k-mesh): from 41 s (3 steps) to 92 s (5 steps) on 4 vCPUs (AMD EPYC), summing to 3.7 min.", "PBE0 relaxation in a fixed cell for the elastic constants, 2 runs (10 atoms, 16 k-points): 42 s (4 steps) and 64 s (3 steps) on 16 vCPUs.", "r²SCAN single point for the elastic constants, 4 runs (10 atoms): from 9 s (16 k-points) to 14 s (4×4×4 k-mesh) on 4 vCPUs (AMD EPYC), summing to 45 s.", "Together these used 46 vCPU-minutes."]}}